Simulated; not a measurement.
{"formula": "PtSnS", "space_group": "Pca2_1", "property": "second-order optical susceptibility", "method": {"name": "r²SCAN perturbation theory to third order, for the electrons at low frequency with the ions held", "program": "The DFT code, with our own scripts for the figures over directions", "known_error": "In our tests on CdTe, ZnGeP₂, GaAs and ZnO, whose gaps in r²SCAN are under 1.5 eV, the largest entries were 1.2, 1.2, 1.35 and 3.2 times those measured with infrared light (ZnO's by Zu et al., arXiv:2304.14532), and a smaller entry was far rougher."}, "notes": ["The response has local fields but no excitons, and keeps r²SCAN's own gap, which is about 1.0 eV on its k-mesh, though a mesh can miss the band edges.", "d is half of χ⁽²⁾, in Voigt's notation with x, y and z along a, b and c. Symmetry, and Kleinman's at low frequency, gives the entries that aren't listed, and all change sign in the inverted crystal.", "A powder's d is Kurtz and Perry's root mean square over orientations, which ignores phase matching. The largest d is a size, without its sign.", "Where a cation has a lone pair, as Pb, Bi and Sn can, r²SCAN can greatly overstate the polar distortion, as it did in PbTiO₃ and Sn₂P₂S₆.", "The values leave out spin–orbit coupling."], "structure": {"cell": {"a": 6.165, "b": 6.174, "c": 6.144}, "sites": [["Pt", "4a", 0.0072, 0.2359, 0], ["Sn", "4a", 0.1163, 0.6334, 0.1131], ["S", "4a", 0.1196, 0.1277, 0.3787]], "relaxed_in": "r²SCAN", "starting_structure": "a calculated one from the Open Quantum Materials Database"}, "values": {"powder_d_pm_per_V": 45.3, "largest_d_with_pump_and_harmonic_polarised_alike_pm_per_V": 108, "light_polarised_for_that_d": "along c", "d_pm_per_V": {"d33": 108, "d32": -28.0, "d31": -21.1}, "refractive_indices_for_light_polarised": {"along a": 4.111, "along b": 4.073, "along c": 4.165}, "miller_ratio_pm_per_V": 0.011}, "ground_state": {"method": "r²SCAN", "program": "dft", "energy_above_hull_meV_per_atom": 0, "magnetic_order": "none"}, "notes_on_the_results": {"notes": ["Miller's ratio is the powder's d over the cube of the mean linear susceptibility. The run bounds its own numerical error at 0.22 pm/V in an entry of d.", "The remaining notes are on the crystal's structure and ground state.", "At its size, the gap in r²SCAN is typically 20 to 40% too narrow, by our tests, and can be under half the real one."]}, "run_times": {"this_property": ["r²SCAN DFPT Raman tensors and χ⁽²⁾ with their ground state (12 atoms, 4×4×4 k-mesh, 10×10×10 k-mesh for the density and further k-points of its own for the field's response): 12 min on 16 vCPUs (AMD EPYC)."]}}